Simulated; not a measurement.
{"title": "The residual resistivity of Ni3Si (L12) with Ni on sites of Si, 5.8 for each 100 of all its sites, which is 23% of its Si sites: a null result", "composition, at.%": {"Si": 19.2, "Ni": 80.8}, "the perfect crystal": "Ni3Si (L12), Pm-3m (221)", "series": ["The residual resistivity of Ni3Si (L12) with Ni on sites of Si", "The residual resistivity of Ni3Si (L12) with defects, about 6 for each 100 of all the crystal's sites", "The residual resistivity of silicides with the other element on sites of Si, about 6 for each 100 of all the crystal's sites"], "method": "The Kubo–Greenwood formula, summed by our own script on the levels and velocities of plane-wave PAW DFT in VASP 6.6.1, in PBEsol, r²SCAN and LDA, all on structures that PBEsol relaxed at 400 eV on 2×2×2 k-points. Each method has one self-consistent run on each cell, on 8 other inequivalent k-points, at 400 eV, with a Gaussian smearing of 0.1 eV and the PBE PAW datasets Si and Ni. The moments are collinear and began parallel, but were free to turn over, and no other magnetic order was tried. Each spin's resistivity is fitted alone, and the two are combined in parallel, as if no spin flipped. PBEsol comes first, since r²SCAN tends to overestimate metals' moments. Since weak moments are easily lost, each run's charge first settled without spin, and moments of 0.4 μB on each Ni then had 20 steps of plain mixing, before Pulay's. The atoms' relaxation lacked that care, and may have had smaller moments or none. The perfect crystal was run without spin. A periodic cell conducts perfectly by itself, so each one's conductivity, as a mean over directions, was summed with an added scattering rate η of 0.1 to 0.5 eV (a Lorentzian's half width), and fitted to 1/(ρ + aη) + cη. The result is the cells' mean ρ, and the extrapolation is our own. The atoms are at rest, so it leaves out phonons, as well as grain boundaries, surfaces, spin–orbit coupling and localisation beyond the cell.", "structures found by": "Three supercells of different shapes each had 52 Si and 156 Ni sites. In each, 12 random Si atoms were replaced by Ni. Each cell was shaken and relaxed on the learned potential PET-MAD, and PBEsol then relaxed its atoms and its cell. The disorder is frozen in, and wasn't annealed. We didn't calculate whether the crystal would hold so much, or would hold it in this form, so a real film may instead have other defects, clusters or a second phase.", "our tests": "We compared about 680 of our results with about 3 defects for each 100 sites, in PBEsol, with the dilute limit by another method and program, which they needn't match exactly. In hosts with ample carriers, about 530 defects with no spin gave a median of 0.99 times that limit, with four fifths between 0.78 and 1.22 times, and all between 0.3 and 2.5. Another 70 weak scatterers, whose limit is under 5 µΩ·cm, gave 0.8 to 2.3 times, and 34 that were run with spin 0.2 to 1.9. In semimetals and other hosts with few carriers, 46 gave 0.1 to 3.3 times. That leaves out the cases that we call unresolved and ten whose guests lay in another place, and no larger amount was compared. The functionals share these errors, so their spread is no bound on them.", "lab check": "This method narrowly passed its lab check on crystals. r²SCAN (or PBEsol, for three with moments) was off by a factor of 1.32 on average, where our limit for passing is 1.35, against the measured residual resistivities of 21 crystals with 2 to 26% of vacancies or solutes. It gave 0.6 to 1.3 times the measured value, but 3.5 times for one nitride whose perfect crystal is unstable. It put in the right order all ten pairs that differ only in amount, and whose measured values differ by over 20%. None had interstitials or exchanged atoms, and none was of NiAl, TiN, Ru, Mo, Rh or Ir.", "results": {"PBEsol": {"the residual resistivity, in µΩ·cm": null, "what the fit gave, which isn't to be taken as the resistivity, µΩ·cm": 71.6, "the same for the perfect crystal, which should give zero, µΩ·cm": 45.7, "states at the Fermi level, per eV and atom": 1.1, "the perfect crystal's states there": 0.49, "mean and largest size of an atom's moment, μB": [0.15, 0.56], "each cell's net moment and the sum of its atoms' moments' sizes, μB": [[32.2, 32.5], [31.3, 31.5], [32.2, 32.4]]}, "r²SCAN": {"the residual resistivity, in µΩ·cm": null, "what the fit gave, which isn't to be taken as the resistivity, µΩ·cm": 65.9, "the same for the perfect crystal, which should give zero, µΩ·cm": 34.9, "states at the Fermi level, per eV and atom": 0.84, "the perfect crystal's states there": 0.51, "mean and largest size of an atom's moment, μB": [0.26, 0.91], "each cell's net moment and the sum of its atoms' moments' sizes, μB": [[52.7, 53.5], [53.0, 53.8], [53.2, 54.0]]}, "LDA": {"the residual resistivity, in µΩ·cm": null, "what the fit gave, which isn't to be taken as the resistivity, µΩ·cm": 67.8, "the same for the perfect crystal, which should give zero, µΩ·cm": 47.8, "states at the Fermi level, per eV and atom": 1.3, "the perfect crystal's states there": 0.48, "mean and largest size of an atom's moment, μB": [0.08, 0.35], "each cell's net moment and the sum of its atoms' moments' sizes, μB": [[17.4, 17.4], [16.4, 16.4], [16.5, 16.5]]}}, "the relaxed cells, in PBEsol": {"density, g/cm³": 8.47, "the perfect crystal's density, g/cm³": 8.19, "swelling over the perfect crystal with as many sites, % by volume (unsure by 0.5 points or more)": 0.0, "the largest principal strain of any cell against the perfect crystal, at equal volumes, % (unsure by up to 2 points)": 0.1, "rms move of the atoms from their sites, Å": 0.02, "shortest and typical distance from an atom of the first element to the nearest of the second, Å": {"Si–Si": [3.44, 3.46], "Si–Ni": [2.4, 2.42], "Ni–Ni": [2.42, 2.43]}}, "the first cell": {"vectors, Å": [[-0.004, -10.378, -6.923], [-0.001, -6.916, 10.382], [-13.837, -0.004, -0.002]], "atoms, Å": [["Si", -10.36, -13.86, -0.01], ["Si", -10.36, -13.83, 3.46], ["Si", -10.38, -10.38, -3.46], ["Si", -10.39, -10.36, 0.0], ["Si", -10.38, -10.38, 3.46], ["Si", -10.36, -10.35, 6.92], ["Si", -10.35, -6.92, -3.44], ["Si", -10.36, -6.93, 3.45], ["Si", -10.4, -3.48, 0.0], ["Si", -10.37, -3.46, 3.45], ["Si", -10.39, -6.92, 10.36], ["Si", -6.9, -10.36, -3.46], ["Si", -6.92, -10.4, -0.01], ["Si", -6.89, -10.38, 3.48], ["Si", -6.95, -6.92, 0.01], ["Si", -6.94, -6.92, 6.9], ["Si", -6.92, -3.46, -0.03], ["Si", -6.91, -3.48, 3.47], ["Si", -6.92, -17.27, 3.46], ["Si", -3.48, -13.84, 0.02], ["Si", -3.45, -10.37, -0.01], ["Si", -3.48, -10.37, 6.91], ["Si", -3.48, -6.94, -3.48], ["Si", -3.46, -6.92, 0.0], ["Si", -3.48, -6.94, 3.45], ["Si", -3.45, -6.91, 6.92], ["Si", -3.44, -3.46, 0.0], ["Si", -3.47, -3.43, 3.46], ["Si", -3.46, -10.36, -6.91], ["Si", -13.83, -13.87, 0.0], ["Si", -0.02, -13.83, 3.46], ["Si", -0.03, -10.38, -3.46], ["Si", -13.83, -10.38, -0.01], ["Si", -0.03, -10.38, 3.46], ["Si", -0.01, -10.36, 6.94], ["Si", -13.84, -6.92, -3.46], ["Si", -13.81, -6.9, -0.01], ["Si", 0.0, -6.92, 3.49], ["Si", -0.01, -3.46, 3.44], ["Si", 0.0, -6.94, 10.36], ["Ni", -10.39, -12.1, 1.73], ["Ni", -8.68, -12.09, 0.0], ["Ni", -8.67, -13.83, 1.73], ["Ni", -10.39, -12.1, 5.18], ["Ni", -8.66, -12.1, 3.46], ["Ni", -8.67, -13.84, 5.19], ["Ni", -10.39, -8.67, -1.74], ["Ni", -8.65, -8.67, -3.47], ["Ni", -8.65, -10.38, -1.74], ["Ni", -10.39, -8.67, 1.74], ["Ni", -8.65, -8.67, 0.0], ["Ni", -8.66, -10.38, 1.73], ["Ni", -10.38, -8.66, 5.17], ["Ni", -8.64, -8.67, 3.45], ["Ni", -8.65, -10.38, 5.19], ["Ni", -10.38, -8.66, 8.66], ["Ni", -8.65, -8.65, 6.92], ["Ni", -8.65, -3.46, -1.72], ["Ni", -10.38, -5.18, -1.73], ["Ni", -8.67, -5.18, -3.46], ["Ni", -8.65, -6.93, -1.72], ["Ni", -10.38, -6.93, 0.0], ["Ni", -10.38, -5.19, 1.74], ["Ni", -8.66, -5.18, 0.0], ["Ni", -8.65, -6.93, 1.73], ["Ni", -10.38, -5.18, 5.17], ["Ni", -8.64, -5.18, 3.45], ["Ni", -8.66, -6.92, 5.18], ["Ni", -10.39, -6.92, 6.91], ["Ni", -10.38, -15.56, 1.74], ["Ni", -8.65, -5.19, 6.92], ["Ni", -8.65, -6.92, 8.66], ["Ni", -10.38, -1.73, 1.73], ["Ni", -8.65, -1.73, 0.0], ["Ni", -8.65, -3.45, 1.73], ["Ni", -10.38, -12.1, -1.74], ["Ni", -8.64, -12.1, -3.47], ["Ni", -8.66, -13.83, -1.74], ["Ni", -10.39, -8.66, -5.19], ["Ni", -8.66, -15.57, 3.46], ["Ni", -8.65, -10.38, -5.2], ["Ni", -6.93, -13.84, 0.01], ["Ni", -6.93, -12.09, 1.73], ["Ni", -5.19, -12.1, -0.01], ["Ni", -5.19, -13.84, 1.72], ["Ni", -6.91, -13.83, 3.46], ["Ni", -6.93, -12.1, 5.18], ["Ni", -5.2, -12.1, 3.45], ["Ni", -5.2, -13.84, 5.19], ["Ni", -6.93, -8.66, -1.72], ["Ni", -5.19, -8.65, -3.45], ["Ni", -5.19, -10.38, -1.72], ["Ni", -6.92, -8.67, 1.72], ["Ni", -5.2, -8.66, 0.0], ["Ni", -5.19, -10.38, 1.72], ["Ni", -6.91, -8.65, 5.19], ["Ni", -5.19, -8.65, 3.45], ["Ni", -5.18, -10.38, 5.2], ["Ni", -6.91, -10.39, 6.92], ["Ni", -6.91, -8.63, 8.66], ["Ni", -5.18, -8.63, 6.93], ["Ni", -5.17, -3.45, -1.72], ["Ni", -6.92, -6.9, -3.47], ["Ni", -6.92, -5.19, -1.7], ["Ni", -5.18, -5.2, -3.45], ["Ni", -5.2, -6.92, -1.71], ["Ni", -6.91, -5.17, 1.71], ["Ni", -5.18, -5.18, 0.0], ["Ni", -5.19, -6.92, 1.71], ["Ni", -6.92, -6.92, 3.46], ["Ni", -6.92, -5.19, 5.19], ["Ni", -5.17, -5.18, 3.45], ["Ni", -5.18, -6.91, 5.19], ["Ni", -6.93, -15.59, 1.72], ["Ni", -5.19, -5.21, 6.92], ["Ni", -5.19, -6.92, 8.65], ["Ni", -6.92, -1.73, 1.72], ["Ni", -5.19, -1.72, 0.0], ["Ni", -5.19, -3.45, 1.72], ["Ni", -6.93, -12.1, -1.74], ["Ni", -5.2, -12.12, -3.46], ["Ni", -5.19, -13.84, -1.73], ["Ni", -6.93, -8.66, -5.19], ["Ni", -5.19, -15.58, 3.46], ["Ni", -5.2, -10.39, -5.2], ["Ni", -3.45, -12.1, 1.71], ["Ni", -1.72, -12.12, -0.01], ["Ni", -1.73, -13.84, 1.72], ["Ni", -3.48, -13.82, 3.46], ["Ni", -3.46, -12.11, 5.2], ["Ni", -1.71, -12.11, 3.46], ["Ni", -1.72, -13.84, 5.2], ["Ni", -3.46, -10.37, -3.46], ["Ni", -3.46, -8.64, -1.71], ["Ni", -1.72, -8.64, -3.46], ["Ni", -1.72, -10.38, -1.71], ["Ni", -3.46, -8.64, 1.71], ["Ni", -1.71, -8.62, 0.0], ["Ni", -1.72, -10.38, 1.7], ["Ni", -3.46, -10.4, 3.46], ["Ni", -3.46, -8.64, 5.19], ["Ni", -1.73, -8.64, 3.46], ["Ni", -1.73, -10.38, 5.21], ["Ni", -3.46, -8.63, 8.66], ["Ni", -1.75, -8.64, 6.92], ["Ni", -1.76, -3.47, -1.74], ["Ni", -3.46, -5.21, -1.74], ["Ni", -1.74, -5.2, -3.46], ["Ni", -1.73, -6.92, -1.74], ["Ni", -3.46, -5.19, 1.73], ["Ni", -1.74, -5.21, 0.0], ["Ni", -1.73, -6.91, 1.74], ["Ni", -3.46, -5.18, 5.19], ["Ni", -1.75, -5.19, 3.46], ["Ni", -1.74, -6.91, 5.18], ["Ni", -3.46, -15.58, 1.73], ["Ni", -1.74, -5.18, 6.92], ["Ni", -1.73, -6.91, 8.65], ["Ni", -3.46, -1.73, 1.72], ["Ni", -1.74, -1.72, 0.0], ["Ni", -1.74, -3.46, 1.74], ["Ni", -3.46, -12.11, -1.71], ["Ni", -1.73, -12.11, -3.46], ["Ni", -1.74, -3.46, 5.19], ["Ni", -3.46, -8.65, -5.19], ["Ni", -1.72, -15.57, 3.46], ["Ni", -1.72, -10.37, -5.2], ["Ni", -13.83, -12.12, 1.71], ["Ni", -12.1, -12.12, -0.01], ["Ni", -12.1, -13.83, 1.74], ["Ni", -13.83, -12.11, 5.21], ["Ni", -12.13, -12.11, 3.46], ["Ni", -12.1, -13.84, 5.2], ["Ni", -13.84, -8.64, -1.74], ["Ni", -12.11, -8.66, -3.47], ["Ni", -12.13, -10.38, -1.73], ["Ni", -0.01, -8.64, 1.74], ["Ni", -12.13, -8.65, 0.0], ["Ni", -12.13, -10.39, 1.73], ["Ni", -0.01, -8.66, 5.19], ["Ni", -12.12, -8.67, 3.46], ["Ni", -12.12, -10.38, 5.19], ["Ni", 0.0, -8.65, 8.65], ["Ni", -12.1, -8.67, 6.91], ["Ni", -12.1, -3.47, -1.74], ["Ni", 0.0, -5.19, -1.75], ["Ni", -12.09, -12.1, 6.92], ["Ni", -12.11, -6.92, -1.76], ["Ni", -0.01, -5.2, 1.75], ["Ni", -12.11, -5.2, 0.0], ["Ni", -12.11, -6.92, 1.76], ["Ni", 0.0, -5.17, 5.17], ["Ni", -12.11, -5.18, 3.46], ["Ni", -12.1, -6.92, 5.16], ["Ni", -13.82, -6.92, 6.91], ["Ni", -13.83, -15.56, 1.73], ["Ni", -12.1, -5.16, 6.91], ["Ni", -12.11, -6.92, 8.67], ["Ni", -0.01, -3.46, 0.0], ["Ni", 0.0, -1.72, 1.73], ["Ni", -12.1, -1.74, 0.0], ["Ni", -12.1, -3.46, 1.74], ["Ni", -13.84, -12.13, -1.73], ["Ni", -12.12, -12.09, -3.47], ["Ni", -12.1, -3.45, 5.17], ["Ni", -13.83, -8.65, -5.2], ["Ni", -12.11, -15.55, 3.46], ["Ni", -12.11, -10.38, -5.21]]}, "notes_on_the_results": {"doubts": ["This method couldn't resolve the resistivity, so none is given. The perfect crystal should give zero, but on average over the functionals it gives over half as much as these cells, as the fit can take low transitions between a crystal's own bands for scattering."]}, "run_times": ["relaxations with the learned potential PET-MAD, and not DFT, 4 runs (208 atoms): 34 to 38 s each on 4 vCPUs (Intel Xeon).", "PBEsol test for moments, in VASP, 4 runs (208 atoms): 2,931 to 4,978 s each on 32 vCPUs (AMD EPYC, Intel Xeon).", "PBEsol relaxation, in VASP, 4 runs (208 atoms): 561 to 12,018 s each on 32 vCPUs (AMD EPYC, Intel Xeon).", "r²SCAN single point with optical matrix elements, in VASP, 6 runs (208 atoms): 2,356 to 14,903 s each on 32 vCPUs (AMD EPYC, Intel Xeon).", "PBEsol single point with optical matrix elements, in VASP, 6 runs (208 atoms): 1,622 to 10,416 s each on 32 vCPUs (AMD EPYC, Intel Xeon).", "LDA single point with optical matrix elements, in VASP, 6 runs (208 atoms): 2,012 to 10,847 s each on 32 vCPUs (AMD EPYC)."]}